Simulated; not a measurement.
{"formula": "TaTe2", "space_group": "C2/m", "property": "pair of antisites", "of": {"defect": "Ta and Te on each other's sites", "ends_as": "another defect, in which an exchanged atom lies far from the site that it was given", "charge": 0}, "method": {"name": "r²SCAN+rVV10 supercell, relaxed in a fixed cell", "program": "dft", "known_error": "It wasn't checked against measurement; in seven tests a larger cell changed it by up to 0.34 eV, and may change it by more where the two atoms aren't neighbours or leave their sites."}, "notes": ["Two nearby atoms of unlike elements, from among Ta and Te, were exchanged in a supercell of 54 atoms that repeats every 11.0 Å, and all atoms were relaxed in the fixed cell.", "An element's sites are numbered in the order in which the structure lists them.", "The values leave out spin–orbit coupling."], "values": {"energy_to_exchange_two_nearby_atoms_eV": 3.82}, "structure": {"cell": {"a": 14.876, "b": 3.662, "c": 9.475, "beta": 111.43}, "sites": [["Ta", "2a", 0, 0, 0], ["Ta", "4i", 0.3611, 0, 0.71], ["Te", "4i", 0.0058, 0, 0.3064], ["Te", "4i", 0.295, 0, 0.3804], ["Te", "4i", 0.3525, 0, 0.986]], "relaxed_in": "r²SCAN+rVV10", "starting_structure": "a measured one from the Crystallography Open Database"}, "ground_state": {"method": "r²SCAN+rVV10", "program": "dft", "energy_above_hull_meV_per_atom": 0, "magnetic_order": "none"}, "notes_on_the_results": {"notes": ["The cheapest pair that stays exchanged is Ta2–Te1 (2.74 Å), whose exchange takes 3.82 eV.", "The exchanged Te ends 1.4 Å and the exchanged Ta ends 1.3 Å from the site that it was given, so the energy is that of what the swap turns into, and not of a plain pair of antisites. The distances that shorten by 0.4 Å or more, to under 3.6 Å, are 2 Ta–Te from 3.61 to 2.69 Å, 1 Ta–Te from 3.66 to 2.88 Å, 2 Ta–Ta from 3.66 to 3.21 Å, 1 Ta–Te from 3.91 to 3.00 Å and 1 Ta–Ta from 4.65 to 3.56 Å. Besides, 1 Te and 1 Ta move by 1.3 to 1.4 Å.", "The swap is set against the supercell relaxed without it, which lies 0.07 eV under the undistorted crystal. A learned potential (PET-OMat) finds that Ta2–Te1 (2.74 Å) goes back, so DFT started that pair from the undistorted crystal. Also relaxed: Ta2–Te1 (5.86 Å), 1.11 eV higher; Ta1–Te3 (5.90 Å), 1.28 eV higher; Ta2–Te3 (4.53 Å), 1.44 eV higher; Ta2–Te1 (5.57 Å), 1.44 eV higher; Ta2–Te1 (5.35 Å), 1.49 eV higher; Ta2–Te1 (5.40 Å), 1.53 eV higher; Ta2–Te1 (5.27 Å), 1.66 eV higher; Ta2–Te2 (4.68 Å), 1.71 eV higher; Ta2–Te3 (4.18 Å), 1.98 eV higher; Ta1–Te2 (4.55 Å), 3.17 eV higher. Part of that comparison is only on the relaxation's coarser k-points. Ta2–Te2 (2.83 Å), Ta2–Te3 (2.66 Å), Ta2–Te2 (2.91 Å), Ta1–Te3 (2.82 Å) and Ta1–Te1 (2.87 Å) don't count, since on relaxing one of the two atoms goes back to its own site. Further pairs were relaxed only with that potential, which puts Ta1–Te1 (4.65 Å) and Ta1–Te3 (5.29 Å) higher, though it can misrank them."]}, "run_times": {"this_property": ["The learned potential PET-OMat, relaxations of a supercell with an antisite pair, 2 runs (54 atoms): 48 s (7 defect positions) and 51 s (11 defect positions) on 16 vCPUs (Intel Xeon).", "r²SCAN+rVV10 relaxation in a fixed cell, 18 runs (54 atoms, 12 k-points): from 71 s (6 steps) to 4.3 min (17 steps) on 16 vCPUs (AMD EPYC), summing to 42 min.", "r²SCAN+rVV10 single point, 37 runs: from 54 s (9 atoms, 648 k-points) to 6.2 min (54 atoms, 12 k-points, spin-polarised) on 16 vCPUs (AMD EPYC), summing to 76 min.", "r²SCAN+rVV10 single point (9 atoms, 72 k-points): 28 s on 4 vCPUs (AMD EPYC).", "Together these used 32 vCPU-hours.", "Its runs, timed or not, include those on the perfect crystal."]}}